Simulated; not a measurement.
{"molecule": "SiMe3I", "what": "The cross section and rate for the ionisation of iodotrimethylsilane by electrons, with its polarisability, in the gas", "formula": "C3H9ISi", "ligands": {"Me": "methyl"}, "about": "Each species is calculated as one molecule in vacuum, in its lowest form found. Molecules are chosen to fill series, and some have never been made.", "series": ["The ions of MMe3I, in the gas", "The ions of SiIX3, in the gas", "The ions of SiMe3X, in the gas", "The ions of SiMeₙI, in the gas", "The ions of SiMe₄₋ₙIₙ, in the gas"], "method": {"structure": "The lowest form found of the neutral, a singlet, from starts that the learned potential OrbMol-v2 proposed. It was relaxed in ωB97X-D3(BJ), in PySCF.", "cross_section": "The binary-encounter-Bethe (BEB) model of Kim and Rudd (Phys. Rev. A 50, 3954), a formula with no fitted constant, on the binding and kinetic energies of Hartree–Fock orbitals from PySCF 2.15.1. Those are in def2-TZVP. The level with the largest share (93%) of the orbital that ωB97X-D3(BJ)'s ion lacks is moved to ωB97M-V's vertical ionisation energy, as is any that lies above that, and the others keep Hartree–Fock's energies, which are often too deep. The rates depend strongly on those levels, so they're rougher than the peak. It's the total over all the ions that a collision gives, but leaves out excitation followed by autoionisation. Orbitals of like energies are listed together. Atoms beyond Ne have that basis uncontracted, and SBKJC core potentials, after Huo and Kim (Chem. Phys. Lett. 319, 576). Ionisation from those cores is left out.", "on_G₀W₀'s_levels": "The same sum, on ωB97X-D3(BJ)'s orbitals in that basis, with their binding energies from PySCF's G₀W₀ (density-fitted, by analytic continuation), and with no level moved. Each estimates a band of the photoelectron spectrum, without spin–orbit coupling, though beyond about 20 eV a real band often breaks up into satellites. Levels that DFT puts deeper than 40 eV only keep DFT's energies, and are marked so. A level's make-up is Löwdin's, in the free atoms' orbitals.", "dipole_and_polarisability": "ωB97M-V without its VV10 term, in PySCF, with all electrons in x2c-TZVPPall and diffuse functions. The polarisability is the electronic part alone, from the dipole in small static fields."}, "checks_against_measurements": ["On 13 measured peak cross sections of main-group molecules (etchants, CO2 and halides of Si, Ga, Ge and Sn), BEB on Hartree–Fock's levels is off by a mean of 1.54 Å² (20.6%), and it misses the limits that were set beforehand (20% in values, 50% in their differences, and 85% of those with the right sign). Its mean signed error is -9.8%, and its largest is 3.71 Å². Its differences between related molecules are 38% off, and 10 of the 11 that are clearly not zero have the right sign. On those 13, BEB on G₀W₀'s levels is off by 22.7%, and misses the limits too. On 7 more (alcohols, oxides of nitrogen and C2H2), which are too few to judge, the two are off by 12.5% and 20.6%, or 16.1% and 19.5% with a rough value for SiMe4.", "The rates, and the cross sections away from the peak, aren't checked.", "On 240 measured photoelectron bands up to 20 eV, of 50 small closed-shell molecules with no metal (matched in order), G₀W₀ is off by a mean of 0.24 eV (1.6%) and at most 1.0 eV, which passes the limit of 3% that was set beforehand. On 58 measured first bands of closed shells, many with heavy atoms, G₀W₀ is off by a mean of 0.15 eV (1.3%) and at most 0.5 eV, which passes the limit of 3% that was set beforehand. Radicals' aren't checked.", "On 16 measured polarisabilities (of hydrides, halides, three metallocenes and OsO4), ωB97M-V is off by a mean of 0.31 Å³ (3.6%), which passes the limit of 6% that was set beforehand, as do its trends. It had no case like this one, so this counts as unchecked."], "vertical_ionisation_energy_eV": {"ωB97M-V": 9.11, "PBE0-D3(BJ)": 9.03, "r²SCAN-D4": 8.96, "B2GP-PLYP-D3(BJ)": 9.13, "CCSD(T)": 9.21}, "Hartree–Fock_orbitals_[binding_eV,kinetic_eV,electrons]": [[9.8, 14.4, 4, "moved to the ionisation energy"], [11.4, 17.6, 2], [12.4, 27.4, 4], [14.7, 26.8, 2], [15.1, 25.5, 4], [15.7, 23.5, 6], [17.3, 19.3, 2], [23.9, 11.9, 2], [25.5, 33.1, 4], [26.8, 26.5, 2], [305.2, 435.9, 6]], "BEB_cross_section_Å²": {"10 eV": 0.447, "12 eV": 1.53, "15 eV": 3.63, "20 eV": 7.79, "30 eV": 13.2, "50 eV": 16.9, "70 eV": 17.3, "100 eV": 16.3, "200 eV": 12.3, "500 eV": 6.93, "1000 eV": 4.14}, "its_peak": {"eV": 64, "Å²": 17.3}, "BEB_rate_coefficient_for_Maxwellian_electrons_m³_per_s": {"kT = 2 eV": {"value": 7.6e-16, "with_the_methods'_highest_and_lowest_ionisation_energies": [7.2e-16, 8.3e-16]}, "kT = 3 eV": {"value": 5.2e-15, "with_the_methods'_highest_and_lowest_ionisation_energies": [5e-15, 5.5e-15]}, "kT = 5 eV": {"value": 3e-14, "with_the_methods'_highest_and_lowest_ionisation_energies": [2.9e-14, 3.1e-14]}, "kT = 10 eV": {"value": 1.4e-13, "with_the_methods'_highest_and_lowest_ionisation_energies": [1.4e-13, 1.4e-13]}}, "on_G₀W₀'s_levels": {"G₀W₀_levels_[binding_eV,kinetic_eV,electrons,make-up]": [[9.5, 15.2, 4, "91% I 5p"], [10.9, 18.4, 2, "61% I 5p"], [11.6, 27.6, 4, "64% C 2p"], [13.9, 27.5, 2, "59% C 2p, 39% H 1s"], [14.3, 25.9, 4, "59% C 2p, 37% H 1s"], [14.8, 23.7, 6, "58% C 2p, 32% H 1s"], [15.9, 19.4, 2, "48% C 2p, 23% Si 3s"], [20.7, 13.9, 2, "75% I 5s"], [22.4, 33.9, 4, "52% C 2s, 37% H 1s"], [23.3, 24.8, 2, "42% C 2s, 28% H 1s"], [279.2, 435.5, 6, "99% C 1s", "DFT's"]], "BEB_cross_section_Å²": {"10 eV": 0.224, "12 eV": 1.36, "15 eV": 3.73, "20 eV": 8.36, "30 eV": 14.3, "50 eV": 18.3, "70 eV": 18.6, "100 eV": 17.4, "200 eV": 13.1, "500 eV": 7.37, "1000 eV": 4.39}, "its_peak": {"eV": 63, "Å²": 18.6}, "BEB_rate_coefficient_for_Maxwellian_electrons_m³_per_s": {"kT = 2 eV": 6.8e-16, "kT = 3 eV": 5.1e-15, "kT = 5 eV": 3.1e-14, "kT = 10 eV": 1.5e-13}, "agreement": "Its first level, at 9.49 eV, is 1% above ωB97M-V's vertical ionisation energy without its spin–orbit shift. Its peak is 7% above that on Hartree–Fock's levels, and its rate at kT = 3 eV is 2% below theirs."}, "in_ωB97M-V": {"dipole_moment_D": 2.51, "mean_polarisability_Å³": 14.8}, "atoms_in_ωB97X-D3(BJ)_Å": "Si 0.000 0.000 0.000; C -1.034 -1.482 0.450; H -1.369 -2.002 -0.463; H -1.925 -1.180 1.022; H -0.458 -2.192 1.062; C -0.982 1.253 -0.967; H -1.872 1.573 -0.404; H -0.375 2.144 -1.185; H -1.315 0.817 -1.924; C 1.552 -0.496 -0.901; H 2.178 0.382 -1.120; H 1.297 -0.986 -1.856; H 2.148 -1.200 -0.299; I 0.687 1.071 2.093", "run_times": ["ωB97X-D3(BJ) relaxations of a neutral species, with its vibrations, and its single points in four functionals and with spin–orbit coupling, and its ions at that structure, its Hartree–Fock orbitals and its dipole in small fields, in PySCF (14 atoms): 590 s on 8 vCPUs (AMD EPYC).", "ωB97X-D3(BJ) single points of a neutral and its cation, with the neutral's Hartree–Fock orbitals and G0W0 levels, in PySCF (14 atoms): 58 s on 4 vCPUs (AMD EPYC)."]}